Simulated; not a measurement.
{"fragment": "Al(CH3CH(CH2)CH3)F", "formula": "AlC4H9F", "abbreviations": {"CH3CH(CH2)CH3": "isobutyl, C4H9"}, "face": "D0₂₃-ZrAl₃(110)", "about": "Part of a network of reactions for the thermal atomic layer deposition of ZrAl3 on itself. The slab was cut from the crystal at rev-vdW-DF2's lattice (a = 4.007, c = 17.296 Å), and is 8.6 Å thick, with its lowest 57% of atoms held and Al outermost. In rev-vdW-DF2 it had the lowest surface energy of 26 endings of 5 low-index faces that aren't polar, each in its smallest cell, at chemical potentials midway between those of the film's equilibria with its two neighbouring solids. In rev-vdW-DF2's tests of this slab with Cl, CO and an adatom, a finer k-mesh than the energies' moved an energy of adsorption by up to 0.03 eV (1.9%), a wider cell (where the site was the same) by 0.01 eV (0.7%), and more held layers by 0.05 eV (3.6%), where the percentages are of those energies' mean size. The film is taken to be this form of the crystal, though it may grow in another, or be amorphous.", "method": "Plane-wave PAW DFT. rev-vdW-DF2 made the structures and vibrations, from starts that learned potentials proposed, and r²SCAN+rVV10, optB88-vdW and RPBE are single points on those structures. optB88-vdW is close kin to rev-vdW-DF2, so their agreement shows little, and RPBE has no dispersion, so it binds large fragments too weakly. A star marks what is adsorbed. Each fragment is alone in its cell on a clean face, where a film that grows is crowded and rough. Energies are electronic, with no zero-point energy unless they say so. The slab is Al66Zr18, with its lowest 48 atoms held, in a cell of 1.47 nm² by 27.5 Å, with a dipole correction. Its k-mesh is 2×2 shifted for structures and 3×3 shifted for energies, which are extrapolated from a Gaussian smearing of 0.2 eV. Each energy had a search for lower electronic states. rev-vdW-DF2's also tested for a magnet, and the other methods have spin only where it found one. Free molecules and solids were relaxed in rev-vdW-DF2 too, in cells and meshes of their own, and each method has one cutoff for them and the slab. Atoms count as bonded within 1.22 times the sum of their covalent radii plus 0.1 Å, and hollows of different stacking aren't told apart. Wavenumbers are with the slab held still, so by the reduced mass the stretch of a bond to one of its atoms is too low, by up to about half where that atom is much the lighter.", "search": "The learned potential PET-MAD relaxed 112 starts, which were made by docking it at random sites. It then tried 96 changes to the lowest. Another learned potential relaxed 144 more starts. DFT relaxed 5 of the proposed structures.", "known_errors": ["Against 9 binding energies of H, O and small molecules on Ru, Rh and Ir, derived from measurements, the mean absolute error was 0.33 eV (29% of the mean size) in rev-vdW-DF2, 0.49 (43%) in r²SCAN+rVV10, 0.33 (29%) in optB88-vdW and 0.29 (25%) in RPBE. In rev-vdW-DF2, all of them were too strong. RPBE's error is mostly that of NH₃ and two alkanes, which it binds too weakly or not at all. In rev-vdW-DF2, 7 differences between them of over 0.2 eV (0.61 on average) were 25% off, and 100% had the right sign. So rev-vdW-DF2 missed our pass mark (0.2 eV and 25%, with differences under 50% off and 85% right in sign). Trends between faces are barely tested. No measured case had a halogen, a precursor or a large ligand, or was on Mo or a compound.", "In all 26 whole reactions that were checked against tabulated enthalpies (of metal halides, carbonyls and RuO₄), all four methods put the way from the gaseous precursor to the film too far uphill, by a mean 1.6 to 1.9 eV a molecule (47% to 57% of the mean size). Their spread doesn't show this error, and how it's shared among the steps is unknown.", "A random 75 early fragments were searched again, about three times as hard and from another seed. In rev-vdW-DF2 that found a state over 0.1 eV lower (3% of a mean formation energy) in 6 of them, by at most 0.8 eV. The larger ones among them had had about 50 to 65 starts on PET-MAD, where later ones have 112."], "first_starts_that_became_something_else_on_PET-MAD": {"Al(CH3CH(CH2)CH3)* + F*": 1}, "formation_energy_eV": {"reaction": "Al(solid) + 4 CH4(g) + HF(g) → Al(CH3CH(CH2)CH3)F* + 4 H2(g)", "rev-vdW-DF2": -0.14, "r²SCAN+rVV10": 0.06, "optB88-vdW": -0.36, "RPBE": 1.2, "range": "1.56 eV, 355% of their mean size (0.42 eV without RPBE)", "signs": "differ"}, "in_rev-vdW-DF2": {"bonded": "Al to 4 Al and 1 Zr; F to 1 Al", "bonds_to_the_slab_Å": {"Al1–Zr(s)": [2.81], "Al1–Al(s)": [2.85, 2.96, 3.02, 3.16], "F15–Al(s)": [1.87]}, "own_bonds_Å": {"Al1–C2": 1.99, "C2–C5": 1.54, "C5–C7": 1.53, "C5–C11": 1.53, "Al1–F15": 1.88}, "bader_charge_e": -0.57, "bader_charges_e": {"Al1": 1.14, "C2": -0.67, "C5": 0.09, "C7": 0.02, "C11": 0.01, "F15": -0.98}, "work_function_eV": {"clean": 4.21, "with_it": 4.14}, "d_band_centre_of_the_bonded_atoms_when_clean_eV": 1.24, "largest_move_of_a_slab_atom_Å": 0.17, "poses_and_their_eV_above_it_on_the_structures_mesh": [["Al to 3 Al and 1 Zr; F to 1 Al", 0.0], ["Al to 4 Al and 1 Zr; F to 1 Al", 0.0]], "structure_Å": "Al1 0.00 0.00 1.31; C2 0.08 0.69 3.17; H3 -0.48 -0.06 3.76; H4 -0.51 1.63 3.23; C5 1.47 0.91 3.80; H6 1.32 1.12 4.87; C7 2.34 -0.34 3.69; H8 1.84 -1.23 4.11; H9 2.59 -0.56 2.64; H10 3.30 -0.21 4.23; C11 2.17 2.12 3.18; H12 3.16 2.29 3.64; H13 1.57 3.04 3.30; H14 2.33 1.97 2.10; F15 0.13 -1.86 1.59; Zr(s) -0.16 0.29 -1.49; Al(s) -0.68 2.79 -0.01; Al(s) -2.64 0.72 0.05; Al(s) 2.46 -0.23 -0.33; Al(s) 0.38 -2.41 -0.18"}, "run_times": ["a search for a fragment's poses with the learned potential PET-MAD (99 atoms): 791 s on 16 vCPUs (AMD EPYC).", "relaxations with a learned potential, and not DFT (99 atoms): 14 s on one shared H100.", "rev-vdW-DF2 relaxation of a slab, 6 runs (84 to 99 atoms): 34 to 593 s each on 16 vCPUs (AMD EPYC, Intel Xeon).", "rev-vdW-DF2 single point on a slab, with a search for lower electronic states, 4 runs (84 to 99 atoms): 20 to 745 s each on 16 vCPUs (AMD EPYC, Intel Xeon).", "r²SCAN+rVV10 single point on a slab, with a search for lower electronic states, 2 runs (84 to 99 atoms): 112 to 190 s each on 16 vCPUs (AMD EPYC).", "optB88-vdW single point on a slab, with a search for lower electronic states, 2 runs (84 to 99 atoms): 70 to 71 s each on 16 vCPUs (AMD EPYC).", "RPBE single point on a slab, with a search for lower electronic states, 2 runs (84 to 99 atoms): 30 to 78 s each on 16 vCPUs (AMD EPYC, Intel Xeon).", "rev-vdW-DF2 force constants of an adsorbate by finite differences in the DFT code, 3 runs (99 atoms): 607 to 1,475 s each on 16 vCPUs (AMD EPYC, Intel Xeon)."]}